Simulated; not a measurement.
{"formula": "Ag2Ga2Se3S", "space_group": "C2", "property": "point defect", "of": {"defect": "F on Se's site", "site": ["Se", "2a", 0, 0.7206, 0]}, "method": {"name": "HSE06 supercell at one k-point, with the atoms held where r²SCAN left them after a search in PBEsol, and corrected for its size", "program": "VASP 6.6.1, with our DFT code for the band gap and the permittivities, and pydefect 0.10.1 for the correction", "known_error": "Twenty donors' levels were 0.13 eV from measured ones on average, but the eight deeper than 0.1 eV were 0.3 off and the worst 1.2."}, "notes": ["Only the nearest neighbours are listed, so longer bonds may be left out.", "The remaining notes are on the crystal's structure and ground state.", "r²SCAN puts Cu's and Ag's filled d levels too high, so such a compound's gap is typically 0.6 to 1.1 eV too narrow, and can close."], "structure": {"cell": {"a": 12.29, "b": 6.011, "c": 5.883, "beta": 118.43}, "sites": [["Ag", "4c", 0.1139, 0, 0.8276], ["Ga", "4c", 0.1246, 0.4961, 0.3764], ["Se", "2a", 0, 0.7206, 0], ["Se", "4c", 0.2429, 0.2359, 0.2699], ["S", "2b", 0, 0.3002, 0.5]], "relaxed_in": "r²SCAN", "starting_structure": "a calculated one from the Materials Project"}, "values": {"host_band_gap_eV": 1.64, "stable_charges": [1, -1], "transition_levels": [{"charges": "+1/-1", "above_valence_band_eV": 1.49, "below_conduction_band_eV": 0.15}]}, "ground_state": {"method": "r²SCAN", "program": "our DFT code", "energy_above_hull_meV_per_atom": 2, "magnetic_order": "none"}, "notes_on_the_results": {"notes": ["Charges from +1 to −1 were calculated, in a supercell of 48 atoms whose images lie 10.9 Å apart. There, at one mean-value k-point, away from Γ, VASP relaxed ten defect structures with PBEsol, and then, with r²SCAN, the best at each charge that the defect held. A relaxation stops, often at its first step in the second functional, once it is predicted to gain under 4 meV more in the first or 8 meV in the second, and that gain is counted. One that runs out of steps may have up to 50 meV left. The size correction (after Kumagai and Oba) uses a static permittivity of 10.1 to 10.4 by axis. Of two sites it is on the one that is lowest at a charge of +1, by 0.05 eV in PBEsol. Its other charges were started only there, and on another site its levels may differ.", "VASP then ran HSE06 on three of the defect's structures and on the perfect cell, with the atoms held. Those are the states that were stable in r²SCAN or might become so, and the hybrid hasn't tested any other charge. The valence-band top is the perfect cell's highest level, moved by r²SCAN's step from its k-point to the true top, and the gap of 1.6 eV is HSE06's by our DFT code.", "As the Fermi level rises through the gap, the defect's charge goes from +1 to −1. (+1/−1) lies 1.49 eV above the valence-band top and 0.15 eV below the conduction-band bottom. It takes more than one electron at once (negative U), and there the charge 0 lies 0.13 eV higher by a hydrogen-like estimate.", "Counting from the valence-band top, the study from r²SCAN's energies, in the same gap, has (+1/−1) at 1.34 eV.", "At a charge of +1, it has 2 Ga at 1.99 Å, where Se had 2 Ga at 2.42 Å and 2 Ag at 2.68 Å (of which 2 Ag are now 3.81 Å away), and lies 0.9 Å off the site. At a charge of −1, it has 1 Ga at 1.83 Å and 1 Ag at 2.65 Å, where Se had 2 Ga at 2.42 Å and 2 Ag at 2.68 Å (of which 1 Ag is now 2.96 Å away and 1 Ga is now 2.84 Å away), and lies 1.1 Å off the site, and one Ga atom has moved 0.7 Å off its site."]}, "run_times": {"this_property": ["Our DFT code, r²SCAN single point (8 atoms, 60 k-points): 11 s on 4 vCPUs (AMD EPYC).", "Our DFT code, HSE06 single point with band energies (8 atoms, 75 k-points, bands at 1 k-point): 1.7 min on 16 vCPUs (AMD EPYC).", "Our DFT code, r²SCAN single point with band energies (8 atoms, 5×5×5 k-mesh, bands at 4 k-points): 20 s on 4 vCPUs (AMD EPYC).", "Our DFT code, r²SCAN DFPT Γ-point phonons, permittivity and Born charges with their ground state (8 atoms, 135 k-points, 594-point k-mesh for the density and further k-points of its own for the field's response): 5.2 min on 16 vCPUs (AMD EPYC).", "pydefect, finite-size charge corrections, 12 runs: 2 s each on 4 vCPUs (AMD EPYC), summing to 24 s.", "Its runs, timed or not, include those on the perfect crystal, and the semilocal search for the defect's structures."]}}